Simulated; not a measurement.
{"formula": "Cs2PuI2Cl4", "space_group": "C2/m", "property": "magnetic ground state among collinear orders", "method": {"name": "r²SCAN+U (U = 1 eV on Pu)", "program": "dft", "known_error": "Our tests don't give its error for the magnetic order of a compound of Np or Pu, and it can choose the wrong order, or give one to a crystal that really has none."}, "notes": ["The moments are spins alone, and a site's is that within a sphere whose radius is about 0.4 of its atom's shortest bond.", "The values with spin–orbit coupling rest on a further run, with no atom moved and the spins started along c. All the others leave it out. A small change in an actinide's spin doesn't show that the coupling matters little.", "The moments on plutonium are the spins alone, without the orbital moment, which opposes the spin and is usually as large or larger. The real moments on plutonium, and their order, may be quite different, or they may vanish."], "caution": "Some of these results are doubtful; see the notes after them.", "structure": {"cell": {"a": 13.49, "b": 7.991, "c": 8.072, "beta": 125.03}, "sites": [["Cs", "4i", 0.2449, 0, 0.718], ["Pu", "2a", 0, 0, 0], ["I", "4i", 0.2717, 0, 0.2338], ["Cl", "8j", 0.0221, 0.2261, 0.2512]], "relaxed_in": "r²SCAN+U (U = 1 eV on Pu)", "starting_structure": "a calculated one from the Alexandria database"}, "values": {"magnetic_order": "antiferromagnetic", "kind_of_order_is_decided_in_this_method": true, "net_moment_μB_per_formula_unit": 0.0, "site_moments_μB": {"Pu": [3.95, -3.95], "I": [0.05, -0.05]}, "with_spin_orbit": {"sizes_of_spin_moments_μB": {"Pu": 3.74}}, "without_it_on_the_same_k_points": {"sizes_of_spin_moments_μB": {"Pu": 3.95}}, "list_of_orders": [{"order": "the ground state's order (spins opposed in all of the Pu–Pu pairs at 7.84 Å and none at 8.01 Å)", "energy_meV_per_magnetic_atom": -1.5}, {"order": "spins opposed in all of the Pu–Pu pairs at 7.84 Å and all at 8.01 Å", "energy_meV_per_magnetic_atom": -1.0}, {"order": "spins opposed in half of the Pu–Pu pairs at 7.84 Å and half at 8.01 Å", "energy_meV_per_magnetic_atom": -0.6}, {"order": "parallel spins", "energy_meV_per_magnetic_atom": 0}]}, "ground_state": {"method": "r²SCAN+U", "program": "dft", "energy_above_hull_meV_per_atom": 40}, "notes_on_the_results": {"notes": ["By their coarse meshes of k-points, the list's energies can be several meV off.", "The crystal's relaxation began in space group I4/mmm with 9 atoms in the primitive cell, and didn't keep that symmetry.", "Spins are opposed in all of the Pu–Pu pairs at 7.84 Å and in none at 7.99 Å. With its spins parallel, the net moment is 4.00 μB per formula unit, which counts the spin outside the spheres too.", "This is the lowest state found from five collinear starts. The list's distances and energies, per Pu, are from rougher runs with fewer k-points, on the structure relaxed from parallel spins. With the full k-points, and relaxed only where that promised a gain, this state lies 1.6 meV per Pu below parallel spins. Relaxing this order promised next to no gain, so its structure is the one to which the parallel start relaxed. The list leaves out further states, from +0.8 up.", "The electrons with a U may settle in several states, and this is the lowest that a search found in this cell. The orbitals with a U have less symmetry than the starting structure, and the atoms were free to follow. An order of f orbitals can distort a crystal far more here than it really does. A run that starts from free atoms' orbitals, with high parallel spins, ends instead in another insulating state. That lies 25 meV per atom above the lowest state that a search of the orbitals finds, with both on a starting guess that a learned potential had relaxed and DFT hadn't."]}}